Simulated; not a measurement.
{"formula": "CrZrNbO6", "space_group": "P4_2nm", "property": "relaxed structure and formation energy", "method": {"name": "r²SCAN+U (U = 1 eV on Cr)", "program": "dft", "known_error": "On oxides and halides with a U in our tests, it missed measured formation enthalpies by 0.03 eV per atom and volumes by 1% on average. Its competing phases and elements may have used one too. Put on one zero, their energies agreed within 0.13 meV per atom in nine of ten, but about one magnetic run in fifty ended in another state."}, "notes": ["A learned potential took the relaxation's first steps, and DFT finished it. No distortion of lower symmetry was looked for, except any that an order of spins or orbitals brings, so the crystal may be unstable against one.", "The hull is built from a list of measured and predicted phases of these elements, in the same method. Most of those were relaxed by a learned potential and then loosely by DFT, which in a few left the potential's cell as it was.", "The energies of the metals with a U, and of O₂, F₂ and Cl₂, each have a shift that is fitted to measured formation enthalpies.", "A label such as O1 counts that element's sites, in the structure's order.", "Our list of phases has no other structure of this formula, so none was compared.", "Its gap is called direct or indirect in the zone of the magnetic cell, which is twice as large as the crystal's primitive cell and folds its bands.", "In our tests on oxides, the gap in r²SCAN with a U missed measured ones by 0.5 eV on average, and was about as often too wide as too narrow.", "r²SCAN+U can choose the wrong magnetic order, or give one to a crystal that really has none."], "values": {"formation_energy_eV_per_atom": -3.077, "energy_above_hull_meV_per_atom": 40, "band_gap_eV": 2.34, "gap_is_direct": false, "least_direct_gap_eV": 2.5, "density_g_per_cm3": 5.31, "volume_Å3_per_atom": 11.53, "magnetic_order": "antiferromagnetic", "kind_of_order_is_decided_in_this_method": true, "net_moment_μB_per_formula_unit": 0.0, "dimensions_of_bonding": 3, "is_polar": true, "nearest_neighbours_Å": {"Nb–O": 1.97, "Cr–O": 1.99, "Zr–O": 2.07}, "neighbours": {"Cr": "6 O (2 at 1.99 and 4 at 2.01 Å) [CrO₆ octahedron, angles 78 to 99°]", "Zr": "6 O (2 at 2.07, 2 at 2.09 and 2 at 2.13 Å) [ZrO₆ octahedron, angles 77 to 101°]", "Nb": "6 O (2 at 1.97 and 4 at 2.00 Å) [NbO₆ octahedron, angles 77 to 99°]", "O1": "1 Cr at 1.99 Å, 1 Nb at 2.00 Å and 1 Zr at 2.09 Å", "O2": "1 Nb at 1.97 Å, 1 Cr at 2.01 Å and 1 Zr at 2.13 Å", "O3": "1 Nb at 2.00 Å, 1 Cr at 2.01 Å and 1 Zr at 2.07 Å"}, "shortest_distances_of_other_pairs_Å": {"Cr–Zr": 3.07, "Cr–Nb": 3.11, "Zr–Nb": 3.12}, "lowest_mixture_of_other_formulas": [{"formula": "CrNbO4", "space_group": "C2/m", "share_of_atoms": 0.667, "formation_energy_eV_per_atom": -2.755, "structure_is_from": "Alexandria"}, {"formula": "ZrO2", "space_group": "P2_1/c", "share_of_atoms": 0.333, "formation_energy_eV_per_atom": -3.841, "structure_is_from": "the Materials Project"}], "energy_above_that_mixture_meV_per_atom": 40}, "structure": {"cell": {"a": 4.724, "c": 9.301}, "sites": [["Cr", "2a", 0, 0, 0], ["Zr", "2a", 0, 0, 0.3303], ["Nb", "2a", 0, 0, 0.6655], ["O", "4c", 0.1875, 0.1875, 0.8337], ["O", "4c", 0.1989, 0.1989, 0.5098], ["O", "4c", 0.2002, 0.2002, 0.1609]], "relaxed_in": "r²SCAN+U (U = 1 eV on Cr)", "before_relaxation": {"source": "a calculated one from the Alexandria database", "space_group": "P4_2nm", "cell": {"a": 4.799, "c": 9.422}, "sites": [["Cr", "2a", 0, 0, 0], ["Zr", "2a", 0, 0, 0.3302], ["Nb", "2a", 0, 0, 0.6654], ["O", "4c", 0.188, 0.188, 0.8334], ["O", "4c", 0.1985, 0.1985, 0.5096], ["O", "4c", 0.1999, 0.1999, 0.162]]}}, "notes_on_the_results": {"notes": ["Through its 6 O, Cr shares edges with 1 Zr and 1 Nb, and corners with 4 Zr and 4 Nb. Through its 6 O, Zr shares edges with 1 Cr and 1 Nb, and corners with 4 Cr and 4 Nb. Through its 6 O, Nb shares edges with 1 Cr and 1 Zr, and corners with 4 Cr and 4 Zr.", "The formation energy is relative to Cr's fitted energy, ω-Zr (not its usual form), bcc Nb and O₂'s fitted energy.", "Occupations of the d shells' natural orbitals, out of 1 for each spin, with U = 1 eV on Cr: Cr, majority 0.98 × 2, 0.97, 0.30, 0.28 and minority 0.24, 0.22, 0.09, 0.08 × 2."]}, "run_times": {"relaxation_and_ground_state": ["The learned potential PET-OMat, first guess at the structure, which DFT may not use (18 atoms): 10 s on 4 vCPUs (AMD EPYC).", "r²SCAN+U single point, 8 runs: from 15 s (18 atoms, 75 k-points, light settings) to 45 s (18 atoms, 192 k-points, spin-polarised) on 4 vCPUs (AMD EPYC), summing to 3.9 min.", "r²SCAN+U single point, 5 runs (spin-polarised): from 19 s (18 atoms, 192 k-points) to 48 s (36 atoms, 96 k-points) on 16 vCPUs (AMD EPYC), summing to 2.3 min.", "r²SCAN+U relaxation (18 atoms, 75 k-points, spin-polarised, 6 steps): 19 s on 16 vCPUs (AMD EPYC).", "r²SCAN+U single point with band energies, 4 runs (36 atoms, 96 k-points, spin-polarised): from 62 s (bands at 15 k-points) to 2.1 min (bands at 75 k-points) on 16 vCPUs (AMD EPYC), summing to 5.7 min.", "Together these used 2.5 vCPU-hours."]}}